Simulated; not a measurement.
{"formula": "Na3Ce3InS8", "space_group": "R-3m", "property": "electric field gradients and quadrupole couplings", "method": {"name": "r²SCAN+rVV10", "program": "dft", "known_error": "In our tests on 74 crystals, none a known magnet or with a U, 83 quadrupole couplings lay typically 10% from the measured ones, but small ones can be far off, and in four salts with nearly degenerate d orbitals Fe's Mössbauer splittings were mostly 1.6 to 3 times too large."}, "notes": ["The gradients are for atoms at rest. Vzz is the tensor's principal value of largest size. A coupling is the size of eQVzz/h, for the isotope's tabulated quadrupole moment Q (Stone, IAEA, INDC(NDS)-0833, 2021). A site's number counts its element's sites in the structure's order.", "Spin–orbit coupling is left out, which can move the gradients at and beside Ce and In. In our tests it moved some heavy elements' by next to nothing, and Bi's in Bi₂Se₃ by over half.", "The gradients are those of the magnetic state, whose order, uneven filling of the orbitals or slight distortion can give a site a gradient or an asymmetry that the structure's symmetry forbids. Where it makes a site's atoms differ, the largest is given. An NQR line leaves out the hyperfine field of that order, which would split it.", "The remaining notes are on the crystal's structure and ground state.", "r²SCAN leaves the 4f electron of trivalent Ce at the Fermi level, which can make an insulator a metal. A partly filled 4f shell has several states in r²SCAN, and a calculation can end in one that is up to 0.1 eV per atom above the lowest.", "r²SCAN+rVV10 can give a metal moments that are too large, or that the real one lacks, and can choose the wrong order."], "caution": "Some of these results are doubtful; see the notes after them.", "values": {"sites": {"Na": {"Vzz_1e21_V_per_m2": -0.18, "asymmetry": 0.98, "isotope": "23Na", "quadrupole_coupling_size_MHz": 0.464, "highest_NQR_line_MHz": 0.267}, "Ce": {"Vzz_1e21_V_per_m2": null}, "In": {"Vzz_1e21_V_per_m2": 0.13, "asymmetry": 0.27, "Vzz_axis": "at 52° to its shortest bond (to S)", "isotope": "115In", "quadrupole_coupling_size_MHz": 2.46, "highest_NQR_line_MHz": 0.407}, "S1": {"Vzz_1e21_V_per_m2": 0.51, "asymmetry": 0.02, "isotope": "33S", "quadrupole_coupling_size_MHz": 0.849, "highest_NQR_line_MHz": 0.424}, "S2": {"Vzz_1e21_V_per_m2": 4.73, "asymmetry": 0.13, "isotope": "33S", "quadrupole_coupling_size_MHz": 7.93, "highest_NQR_line_MHz": 3.98}}}, "structure": {"cell": {"a": 8.074, "c": 19.691}, "sites": [["Na", "9d", 0.5, 0, 0.5], ["Ce", "9e", 0.5, 0, 0], ["In", "3a", 0, 0, 0], ["S", "6c", 0, 0, 0.2545], ["S", "18h", 0.1595, 0.8405, 0.0755]], "relaxed_in": "r²SCAN+rVV10", "starting_structure": "a calculated one from the Alexandria database"}, "ground_state": {"method": "r²SCAN+rVV10", "program": "dft", "energy_above_hull_meV_per_atom": 54, "magnetic_order": "antiferromagnetic", "kind_of_order_is_decided_in_this_method": false}, "notes_on_the_results": {"notes": ["In 10²¹ V/m², Vzz comes out as +5.31 (asymmetry 0.66) at Ce. That isn't given as a value, since the f shell may be partly filled, and this calculation can't be relied on for which of its orbitals are filled.", "By Löwdin's projections, In's p orbital along the axis of Vzz holds 0.54 electrons, and the two across it 0.53 each on average. These counts move charge from anions to cations, so they compare only between sites with like neighbours, and to about 0.03 electron. In our tests an imbalance of under 0.2 electron followed the gradient poorly.", "At Na, S1 and S2, a coarser mesh of k-points may change the gradient by up to a quarter, or by 0.04 × 10²¹ V/m² where it is small.", "Where the asymmetry is near 1, Vzz's sign and axis say little.", "The remaining notes are on the crystal's structure and ground state.", "The magnetic order is undecided, since the lowest states are too close to rank with confidence.", "The magnetic order is in doubt, since the runs that ranked the orders may have filled the orbitals differently.", "The ground state's Fermi level lies less than 0.1 eV above a gap of about 1.1 eV, with 4 electrons between them for every 30 atoms, and less than 0.1 eV below a gap of about 0.7 eV, with 2 holes between them for every 30 atoms."]}, "run_times": {"this_property": ["r²SCAN+rVV10 single point with electric field gradients, 2 runs (30 atoms, spin-polarised): 14 min (72 k-points) and 44 min (150 k-points) on 16 vCPUs (Intel Xeon).", "r²SCAN+rVV10 single point (30 atoms, 108 k-points, spin-polarised): 8.2 min on 16 vCPUs (Intel Xeon).", "Together these used 18 vCPU-hours."]}}